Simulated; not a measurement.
{"formula": "Y2CoSn2", "space_group": "C2/m", "property": "altermagnetism and spin splitting", "method": {"name": "r²SCAN", "program": "dft", "known_error": "Its classing of a given order agreed with a second analysis for all 137 antiferromagnets in our tests, so it is as sure as the calculated order and structure."}, "notes": ["In the calculated order, spins are opposed in half of the Co–Co pairs at 4.11 Å and in all at 4.38 Å. The real crystal's pattern can be another.", "The values leave out spin–orbit coupling.", "The remaining notes are on the crystal's structure and ground state.", "r²SCAN puts the magnetic metals Cr, Fe and Co too low in energy beside many of their compounds, so one that has been made can seem unstable, most of all where that element is among its competing phases.", "r²SCAN can give a metal moments that are too large, or that the real one lacks, and can choose the wrong order."], "values": {"is_altermagnet": false, "largest_spin_moment_within_a_sphere_μB": 1.4}, "structure": {"cell": {"a": 10.976, "b": 4.382, "c": 10.911, "beta": 116.53}, "sites": [["Y", "4i", 0.0002, 0, 0.1691], ["Y", "4i", 0.1879, 0, 0.6222], ["Co", "4i", 0.2804, 0, 0.1708], ["Sn", "4i", 0.3377, 0, 0.9436], ["Sn", "4i", 0.4747, 0, 0.6195]], "relaxed_in": "r²SCAN", "starting_structure": "a calculated one from the Open Quantum Materials Database"}, "ground_state": {"method": "r²SCAN", "program": "dft", "energy_above_hull_meV_per_atom": 62, "magnetic_order": "antiferromagnetic"}, "notes_on_the_results": {"notes": ["It isn't an altermagnet, since a translation takes one spin's atoms to the other's, which makes the two spins' bands the same at every k-point. None of the orders that were searched is one."]}}